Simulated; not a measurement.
{"formula": "Ag3ReBr6Cl2", "space_group": "C2/m", "property": "plasma frequency and Fermi velocity", "method": {"name": "r²SCAN+rVV10", "program": "The DFT code and BoltzTraP2 26.3.1", "known_error": "In our tests on 28 metals, its plasma frequencies missed the measured ones by 13% in the median and were mostly too high, most of all in the magnets Fe and FeSn, at 1.7 and 2.6 times the measured."}, "notes": ["BoltzTraP2 interpolated the bands from 544 irreducible k-points. The sums over the Fermi surface are at 300 K, without spin–orbit coupling. The plasma frequency is Drude's, unscreened. All electrons are taken to have one mean free path λ, which isn't calculated. Correlations that make electrons heavier are left out.", "These are the figures of the magnetic order that is given, and can change much with that order.", "The remaining notes are on the crystal's structure and ground state.", "Without a U, r²SCAN+rVV10 can turn an insulating oxide or halide with moments into a metal.", "The magnetic orders were compared without spin–orbit coupling, which is strong on Re, and can change which is lowest.", "r²SCAN+rVV10 can give a metal moments that are too large, or that the real one lacks, and can choose the wrong order."], "values": {"plasma_frequency_eV": 1.15, "rms_fermi_velocity_1e5_m_per_s": 1.84, "resistivity_times_mean_free_path_1e-16_ohm_m2": 77.0, "lowest_plasma_frequency_eV": 0.75, "highest_plasma_frequency_eV": 1.49, "resistivity_times_mean_free_path_along_best_axis_1e-16_ohm_m2": 51.3, "resistivity_times_mean_free_path_along_worst_axis_1e-16_ohm_m2": 143, "spin_polarisation_of_current_percent": 100}, "structure": {"cell": {"a": 14.225, "b": 7.409, "c": 6.184, "beta": 103.42}, "sites": [["Ag", "2a", 0, 0, 0], ["Ag", "4f", 0.25, 0.25, 0.5], ["Re", "2d", 0, 0.5, 0.5], ["Br", "4i", 0.3856, 0, 0.7497], ["Br", "8j", 0.0962, 0.2584, 0.7374], ["Cl", "4i", 0.165, 0, 0.2552]], "relaxed_in": "r²SCAN+rVV10", "starting_structure": "a calculated one from the Alexandria database"}, "ground_state": {"method": "r²SCAN+rVV10", "program": "dft", "energy_above_hull_meV_per_atom": 40, "magnetic_order": "ferromagnetic"}, "notes_on_the_results": {"notes": ["The plasma frequency is 1.49 eV at 5° from a, 1.08 along b and 0.75 at 5° from the normal to the ab plane, with a root mean square of 1.15.", "The resistivity times λ is 51.3 × 10⁻¹⁶ Ω m² along a, 80.2 along b and 143 normal to the ab plane, with a harmonic mean of 77.0.", "The mean plasma frequency is 1.15 eV for the majority spin and 0.04 eV for the minority spin, which add in squares. In these sums the two spins have 0.39 and 0.00 states per eV and atom. With one relaxation time, the current's spin polarisation is 100%, in favour of the majority spin.", "The remaining notes are on the crystal's structure and ground state.", "The ground state's Fermi level lies about 0.5 eV below a gap of about 0.5 eV, with 1 hole between them for every 12 atoms."]}, "run_times": {"this_property": ["r²SCAN+rVV10 single point with band energies, 6 runs (12 atoms, 384 k-points, spin-polarised): from 20 s (bands at 272 k-points) to 75 s (bands at 80 k-points) on 16 vCPUs, summing to 4.4 min.", "BoltzTraP2, band interpolation and Boltzmann transport, 3 runs (12 atoms, 7 bands): from 2 s (80 irreducible k-points) to 4 s (544 irreducible k-points) on 4 vCPUs (Intel Xeon), summing to 9 s.", "Together these used 71 vCPU-minutes."]}}